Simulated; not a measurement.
{"formula": "Ca2Cu3Ga5", "space_group": "Ibam", "property": "electric field gradients and quadrupole couplings", "method": {"name": "r²SCAN", "program": "dft", "known_error": "In our tests on 74 crystals, 83 quadrupole couplings of various elements lay typically 10% from the measured ones, and within 25% four times in five, though small ones can be far off."}, "notes": ["The gradients are for atoms at rest. Vzz is the tensor's principal value of largest size. A coupling is the size of eQVzz/h, for the isotope's tabulated quadrupole moment Q (Stone, IAEA, INDC(NDS)-0833, 2021). A site's number counts its element's sites in the structure's order."], "caution": "Some of these results are doubtful; see the notes after them.", "values": {"sites": {"Ca": {"Vzz_1e21_V_per_m2": 1.17, "asymmetry": 0.18, "isotope": "43Ca", "quadrupole_coupling_size_MHz": 1.15, "highest_NQR_line_MHz": 0.246}, "Cu1": {"Vzz_1e21_V_per_m2": -0.88, "asymmetry": 0.74, "Vzz_axis": "along c", "isotope": "63Cu", "quadrupole_coupling_size_MHz": 4.7, "highest_NQR_line_MHz": 2.56}, "Cu2": {"Vzz_1e21_V_per_m2": -1.16, "asymmetry": 0.01, "Vzz_axis": "at 29° to its shortest bond (to Ga)", "isotope": "63Cu", "quadrupole_coupling_size_MHz": 6.15, "highest_NQR_line_MHz": 3.07}, "Ga1": {"Vzz_1e21_V_per_m2": -2.06, "asymmetry": 0.26, "isotope": "69Ga", "quadrupole_coupling_size_MHz": 8.54, "highest_NQR_line_MHz": 4.32}, "Ga2": {"Vzz_1e21_V_per_m2": -3.77, "asymmetry": 0.43, "isotope": "69Ga", "quadrupole_coupling_size_MHz": 15.6, "highest_NQR_line_MHz": 8.03}, "Ga3": {"Vzz_1e21_V_per_m2": -2.55, "asymmetry": 0.29, "isotope": "69Ga", "quadrupole_coupling_size_MHz": 10.5, "highest_NQR_line_MHz": 5.34}}}, "structure": {"cell": {"a": 10.41, "b": 11.668, "c": 5.856}, "sites": [["Ca", "8j", 0.245, 0.3708, 0], ["Cu", "4a", 0, 0, 0.25], ["Cu", "8j", 0.1261, 0.6268, 0], ["Ga", "4b", 0.5, 0, 0.25], ["Ga", "8g", 0, 0.2448, 0.25], ["Ga", "8j", 0.1427, 0.1129, 0]], "relaxed_in": "r²SCAN", "starting_structure": "a guess, made by putting other elements into a known structure and scaling its cell"}, "ground_state": {"method": "r²SCAN", "program": "dft", "energy_above_hull_meV_per_atom": 14, "magnetic_order": "none"}, "notes_on_the_results": {"notes": ["At Cu1, a coarser mesh of k-points changes the gradient by 12%.", "At Cu2, a coarser mesh of k-points changes the gradient by 6%.", "By Löwdin's projections, Cu1's d orbitals hold 9.70 electrons, and dxy + dx²−y² − (dxz + dyz)/2 − dz² is −0.01, with z along the axis of Vzz; Cu2's d orbitals hold 9.70 electrons, and dxy + dx²−y² − (dxz + dyz)/2 − dz² is 0.00, with z along the axis of Vzz. These counts move charge from anions to cations, so they compare only between sites with like neighbours, and to about 0.03 electron. A positive imbalance makes Vzz more positive, but uneven p orbitals, which aren't counted, often outweigh it.", "At Ca, Ga1, Ga2 and Ga3, a coarser mesh of k-points may change the gradient by up to a quarter, or by 0.04 × 10²¹ V/m² where it is small."]}, "run_times": {"this_property": ["r²SCAN single point with electric field gradients, 2 runs (20 atoms): 13 s (288 k-points) and 93 s (540 k-points) on 16 vCPUs.", "r²SCAN single point (20 atoms, 288 k-points): 55 s on 16 vCPUs (Intel Xeon).", "Together these used 43 vCPU-minutes."]}}